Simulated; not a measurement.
{"formula": "K3Np3HfS8", "space_group": "R-3m", "property": "Mössbauer parameters", "of": {"nucleus": "237Np"}, "method": {"name": "r²SCAN+rVV10", "program": "dft", "known_error": "In our tests its isomer shifts missed 6 measured ones by 6 mm/s on average, of a range of 92."}, "notes": ["The parameters are for atoms at rest. They are calculated with harder PAW data than usual. Velocities are for the γ ray of 59.54 keV. The coupling is eQVzz, for the ground level's tabulated quadrupole moment Q of +3886 mb (Stone, IAEA, INDC(NDS)-0833, 2021).", "The isomer shift is against NpAl₂, from the density at the nucleus by a straight line that is fitted to the measured shifts of 6 sites. So few sites, of which only one is in a metal, make the known error itself unsure. The one of Np(VI) was missed by 16 mm/s when it was left out of the fit. We haven't compared this nucleus's calculated couplings with measured ones.", "Spin–orbit coupling is left out, which can move the gradients at and beside Np and Hf. In our tests it moved some heavy elements' by next to nothing, and Bi's in Bi₂Se₃ by over half.", "The gradients are those of the magnetic state, whose order, uneven filling of the orbitals or slight distortion can give a site a gradient or an asymmetry that the structure's symmetry forbids.", "The remaining notes are on the crystal's structure and ground state.", "A partly filled 5f shell has several states in r²SCAN, and a calculation can end in one that is up to 0.1 eV per atom above the lowest, with another gap and another ranking of the magnetic orders.", "The ground state's moments on neptunium are the spins alone, without the orbital moments that spin–orbit coupling brings. The real moments on neptunium, and their order, may be quite different, or they may vanish.", "r²SCAN puts the filled 5f levels of neptunium too high and the empty ones too low, so the real gap may be much wider than r²SCAN's.", "With spin–orbit coupling a gap in r²SCAN+rVV10 is usually too narrow, so it needn't be nearer the real one than the gap without.", "r²SCAN+rVV10 can choose the wrong magnetic order, or give one to a crystal that really has none."], "caution": "The crystal's structure or ground state is in some doubt; see the notes after the results.", "values": {"sites": {"Np": {"isomer_shift_mm_per_s": 21, "quadrupole_coupling_mm_per_s": null}}}, "structure": {"cell": {"a": 8.072, "c": 22.042}, "sites": [["K", "9d", 0.5, 0, 0.5], ["Np", "9e", 0.5, 0, 0], ["Hf", "3a", 0, 0, 0], ["S", "6c", 0, 0, 0.2641], ["S", "18h", 0.1539, 0.8461, 0.065]], "relaxed_in": "r²SCAN+rVV10", "starting_structure": "a calculated one from the Alexandria database"}, "ground_state": {"method": "r²SCAN+rVV10", "program": "dft", "energy_above_hull_meV_per_atom": 9, "magnetic_order": "ferromagnetic", "kind_of_order_is_decided_in_this_method": false}, "notes_on_the_results": {"notes": ["At Np the calculation gives a quadrupole coupling eQVzz of +42.51 mm/s, from Vzz = +21.7 at 76° to its shortest bond (to S) and η = 0.08, with Vzz in 10²¹ V/m².", "No quadrupole coupling is given as a value, since the f shell may be partly filled, and this calculation can't be relied on for which of its orbitals are filled.", "No hyperfine field is given, since at Np it usually comes mostly from the 5f electrons' orbital moment, which needs spin–orbit coupling.", "The remaining notes are on the crystal's structure and ground state.", "The magnetic order is undecided, since the lowest states are too close to rank with confidence."]}, "run_times": {"this_property": ["r²SCAN+rVV10 single point with electric field gradients (15 atoms, 128 k-points, spin-polarised, 800 eV cutoff): 22 min on 16 vCPUs (Intel Xeon)."]}}